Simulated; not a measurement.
{"material": "amorphous Ti₀.₆Zn₀.₄O₁.₃₇N₀.₁₅ on GaN", "family": "amorphous insulators on GaN and silicon carbide", "design": {"channel": "GaN", "host": "Ti", "guest": "Zn", "share": 0.4, "nitrogen": 0.1}, "what": "one periodic stack of amorphous Ti₀.₆Zn₀.₄O₁.₃₇N₀.₁₅ and GaN(0001), with two interfaces", "formula": "Ga120Ti29Zn19H18N128O74", "method": "Quenched from the melt with the learned potential PET-MAD, and partly relaxed in r²SCAN with the channel's inner planes held. The barriers use this stack's line-up, HSE06 edges for the channel, and dielectric-dependent PBE0 edges for the vibrating glass. The channel is two mirrored halves, whose backs are capped with hydrogen and face each other across a gap.", "check_against_measurements": {"summary": "Barriers for holes were compared with 18 photoemission values from three groups, mostly of simple oxides on GaN. A change of insulator within one group's values was 0.63 eV off, against 1.03 eV for predicting no change, but among the metal oxides alone it was hardly better than predicting no change. Barriers for electrons failed the same check (1.6 eV off, no better than no change), and oxynitrides, the interface's own dipole and the other properties are unchecked.", "properties": {"barrier for holes": {"bar": "missed, with an error in a change of 0.63 eV, where 0.5 was allowed and predicting no change gives 1.03", "least_change_taken_as_resolved": "0.65 eV"}}, "failed": {"barrier for electrons": "an error in a change of 1.63 eV, against a bar of 0.50 and 1.60 for predicting no change"}}, "known_limit": "Against 12 measured cases on GaN and SiC, ten of this method's conduction edges were within about 0.8 eV, as often high as low. MgO's was about 3 eV too low, and that of an oxide of Al and Ti 1.5 eV too high. So a change in the barrier for electrons between insulators was no better than predicting none.", "caveats": ["By our own rule, a cell is partly crystallised if its cations' strongest Bragg peak is over half a perfect crystal's. Glassy ones have 0.15 to 0.4 of it, and some lie between.", "The hybrid's gaps of these glasses can miss those of real films by about 2 eV either way. Silica's is 9.9 eV against a measured 8.9 (Afanas'ev and Stesmans, 2000), and MgO's barriers on GaN are 2.3 eV for holes and 0.1 for electrons, against a measured 1.2 and 2.8 (Supardan and colleagues, 2019)."], "against_photoemission": "This very pair wasn't compared. In the check's TiO₂ on GaN, the insulator's conduction edge over the channel's valence edge is 0.53 eV above one group's measured value, and the barrier for holes is 0.34 eV above one group's measured value. Nitrogen moves the valence edge, and this design may miss by another amount.", "quench_ps": 14.4, "partly_crystallised": false, "strongest_bragg_peak_of_the_cations": 0.301, "barriers_ev": {"electrons": 1.237, "holes": -0.102}, "r2scan_gap_at_one_k_point_ev": 1.626, "largest_force_left_ev_angstrom": 0.332, "structure_from_learned_potential": {"lattice_angstrom": [[9.567, 5.524, 0.0], [-9.567, 5.524, 0.0], [0.0, 0.0, 46.329]], "sites_fractional": [["Ga", 0.0024, 0.4987, 0.6047], ["Ga", 0.1655, 0.8311, 0.6061], ["Ga", 0.0026, 0.0036, 0.6039], ["Ga", 0.1711, 0.3376, 0.6038], ["Ga", 0.3352, 0.6651, 0.6051], ["Ga", 0.3348, 0.1675, 0.6064], ["Ga", 0.5024, 0.5005, 0.6045], ["Ga", 0.671, 0.8326, 0.6055], ["Ga", 0.4979, 0.9945, 0.6049], ["Ga", 0.6678, 0.3362, 0.6045], ["Ga", 0.8355, 0.6628, 0.6058], ["Ga", 0.8336, 0.1679, 0.6058], ["N", 0.1689, 0.6669, 0.5916], ["N", 0.3317, 0.9983, 0.5926], ["N", 0.1698, 0.1688, 0.5917], ["N", 0.3381, 0.502, 0.5908], ["N", 0.5031, 0.8309, 0.5919], ["N", 0.4992, 0.3319, 0.5913], ["N", 0.672, 0.6675, 0.5917], ["N", 0.8338, 0.0019, 0.5918], ["N", 0.665, 0.1654, 0.5923], ["N", 0.8366, 0.4989, 0.5911], ["N", 0.9999, 0.8332, 0.5925], ["N", 0.0, 0.332, 0.5916], ["Ga", 0.1671, 0.6669, 0.5495], ["Ga", 0.3329, 0.9999, 0.5499], ["Ga", 0.1677, 0.1671, 0.5494], ["Ga", 0.3343, 0.5006, 0.549], ["Ga", 0.5005, 0.8328, 0.5495], ["Ga", 0.4995, 0.3328, 0.5494], ["Ga", 0.6677, 0.667, 0.5495], ["Ga", 0.833, 0.0004, 0.5495], ["Ga", 0.6666, 0.1665, 0.5498], ["Ga", 0.8338, 0.4999, 0.5492], ["Ga", 0.9999, 0.8329, 0.5497], ["Ga", 0.9996, 0.333, 0.5493], ["N", 0.0, 0.5, 0.5357], ["N", 0.1667, 0.8333, 0.5357], ["N", 0.0, 0.0, 0.5357], ["N", 0.1667, 0.3333, 0.5357], ["N", 0.3333, 0.6667, 0.5357], ["N", 0.3333, 0.1667, 0.5357], ["N", 0.5, 0.5, 0.5357], ["N", 0.6667, 0.8333, 0.5357], ["N", 0.5, 0.0, 0.5357], ["N", 0.6667, 0.3333, 0.5357], ["N", 0.8333, 0.6667, 0.5357], ["N", 0.8333, 0.1667, 0.5357], ["Ga", 0.0, 0.5, 0.4935], ["Ga", 0.1667, 0.8333, 0.4935], ["Ga", 0.0, 0.0, 0.4935], ["Ga", 0.1667, 0.3333, 0.4935], ["Ga", 0.3333, 0.6667, 0.4935], ["Ga", 0.3333, 0.1667, 0.4935], ["Ga", 0.5, 0.5, 0.4935], ["Ga", 0.6667, 0.8333, 0.4935], ["Ga", 0.5, 0.0, 0.4935], ["Ga", 0.6667, 0.3333, 0.4935], ["Ga", 0.8333, 0.6667, 0.4935], ["Ga", 0.8333, 0.1667, 0.4935], ["N", 0.1667, 0.6667, 0.4797], ["N", 0.3333, 1.0, 0.4797], ["N", 0.1667, 0.1667, 0.4797], ["N", 0.3333, 0.5, 0.4797], ["N", 0.5, 0.8333, 0.4797], ["N", 0.5, 0.3333, 0.4797], ["N", 0.6667, 0.6667, 0.4797], ["N", 0.8333, 1.0, 0.4797], ["N", 0.6667, 0.1667, 0.4797], ["N", 0.8333, 0.5, 0.4797], ["N", 0.0, 0.8333, 0.4797], ["N", 1.0, 0.3333, 0.4797], ["Ga", 0.1667, 0.6667, 0.4374], ["Ga", 0.3333, 1.0, 0.4374], ["Ga", 0.1667, 0.1667, 0.4374], ["Ga", 0.3333, 0.5, 0.4374], ["Ga", 0.5, 0.8333, 0.4374], ["Ga", 0.5, 0.3333, 0.4374], ["Ga", 0.6667, 0.6667, 0.4374], ["Ga", 0.8333, 1.0, 0.4374], ["Ga", 0.6667, 0.1667, 0.4374], ["Ga", 0.8333, 0.5, 0.4374], ["Ga", 0.0, 0.8333, 0.4374], ["Ga", 1.0, 0.3333, 0.4374], ["N", 0.0, 0.5, 0.4236], ["N", 0.1667, 0.8333, 0.4236], ["N", 0.0, 0.0, 0.4236], ["N", 0.1667, 0.3333, 0.4236], ["N", 0.3333, 0.6667, 0.4236], ["N", 0.3333, 0.1667, 0.4236], ["N", 0.5, 0.5, 0.4236], ["N", 0.6667, 0.8333, 0.4236], ["N", 0.5, 0.0, 0.4236], ["N", 0.6667, 0.3333, 0.4236], ["N", 0.8333, 0.6667, 0.4236], ["N", 0.8333, 0.1667, 0.4236], ["Ga", 0.0, 0.5, 0.3814], ["Ga", 0.1667, 0.8333, 0.3814], ["Ga", 0.0, 0.0, 0.3814], ["Ga", 0.1667, 0.3333, 0.3814], ["Ga", 0.3333, 0.6667, 0.3814], ["Ga", 0.3333, 0.1667, 0.3814], ["Ga", 0.5, 0.5, 0.3814], ["Ga", 0.6667, 0.8333, 0.3814], ["Ga", 0.5, 0.0, 0.3814], ["Ga", 0.6667, 0.3333, 0.3814], ["Ga", 0.8333, 0.6667, 0.3814], ["Ga", 0.8333, 0.1667, 0.3814], ["N", 0.1667, 0.6667, 0.3676], ["N", 0.3333, 1.0, 0.3676], ["N", 0.1667, 0.1667, 0.3676], ["N", 0.3333, 0.5, 0.3676], ["N", 0.5, 0.8333, 0.3676], ["N", 0.5, 0.3333, 0.3676], ["N", 0.6667, 0.6667, 0.3676], ["N", 0.8333, 1.0, 0.3676], ["N", 0.6667, 0.1667, 0.3676], ["N", 0.8333, 0.5, 0.3676], ["N", 0.0, 0.8333, 0.3676], ["N", 1.0, 0.3333, 0.3676], ["H", 0.3333, 1.0, 0.3455], ["H", 0.1667, 0.1667, 0.3455], ["H", 0.3333, 0.5, 0.3455], ["H", 0.5, 0.8333, 0.3455], ["H", 0.6667, 0.6667, 0.3455], ["H", 0.6667, 0.1667, 0.3455], ["H", 0.8333, 0.5, 0.3455], ["H", 0.0, 0.8333, 0.3455], ["H", 1.0, 0.3333, 0.3455], ["Ga", 0.997, 0.4998, 0.0024], ["Ga", 0.1666, 0.8346, 0.0002], ["Ga", 0.0038, 0.0018, 0.9995], ["Ga", 0.1701, 0.3393, 0.0006], ["Ga", 0.3359, 0.6671, 0.0014], ["Ga", 0.3349, 0.1728, 0.9979], ["Ga", 0.5029, 0.5041, 0.9993], ["Ga", 0.669, 0.8363, 0.0], ["Ga", 0.5033, 0.0028, 0.0], ["Ga", 0.6661, 0.337, 0.0013], ["Ga", 0.837, 0.6693, 0.0018], ["Ga", 0.8374, 0.1723, 0.0005], ["N", 0.1676, 0.6677, 0.0141], ["N", 0.3355, 0.0047, 0.012], ["N", 0.1686, 0.1706, 0.013], ["N", 0.3366, 0.5015, 0.0147], ["N", 0.5018, 0.8353, 0.014], ["N", 0.4991, 0.336, 0.0139], ["N", 0.6688, 0.6704, 0.0138], ["N", 0.8371, 0.0038, 0.0132], ["N", 0.6697, 0.1711, 0.0139], ["N", 0.8322, 0.5011, 0.0155], ["N", 0.0026, 0.8367, 0.0148], ["N", 0.0022, 0.3352, 0.0145], ["Ga", 0.167, 0.6671, 0.0562], ["Ga", 0.3337, 0.0011, 0.0553], ["Ga", 0.1673, 0.1671, 0.0555], ["Ga", 0.334, 0.5, 0.0563], ["Ga", 0.5005, 0.8336, 0.0561], ["Ga", 0.4994, 0.3336, 0.0559], ["Ga", 0.6665, 0.6669, 0.056], ["Ga", 0.8342, 0.0003, 0.0557], ["Ga", 0.6673, 0.1674, 0.0561], ["Ga", 0.8329, 0.5001, 0.0569], ["Ga", 0.0005, 0.8339, 0.0564], ["Ga", 0.0004, 0.3332, 0.0565], ["N", 0.0, 0.5, 0.0699], ["N", 0.1667, 0.8333, 0.0699], ["N", 0.0, 0.0, 0.0699], ["N", 0.1667, 0.3333, 0.0699], ["N", 0.3333, 0.6667, 0.0699], ["N", 0.3333, 0.1667, 0.0699], ["N", 0.5, 0.5, 0.0699], ["N", 0.6667, 0.8333, 0.0699], ["N", 0.5, 0.0, 0.0699], ["N", 0.6667, 0.3333, 0.0699], ["N", 0.8333, 0.6667, 0.0699], ["N", 0.8333, 0.1667, 0.0699], ["Ga", 0.0, 0.5, 0.1121], ["Ga", 0.1667, 0.8333, 0.1121], ["Ga", 0.0, 0.0, 0.1121], ["Ga", 0.1667, 0.3333, 0.1121], ["Ga", 0.3333, 0.6667, 0.1121], ["Ga", 0.3333, 0.1667, 0.1121], ["Ga", 0.5, 0.5, 0.1121], ["Ga", 0.6667, 0.8333, 0.1121], ["Ga", 0.5, 0.0, 0.1121], ["Ga", 0.6667, 0.3333, 0.1121], ["Ga", 0.8333, 0.6667, 0.1121], ["Ga", 0.8333, 0.1667, 0.1121], ["N", 0.1667, 0.6667, 0.1259], ["N", 0.3333, 1.0, 0.1259], ["N", 0.1667, 0.1667, 0.1259], ["N", 0.3333, 0.5, 0.1259], ["N", 0.5, 0.8333, 0.1259], ["N", 0.5, 0.3333, 0.1259], ["N", 0.6667, 0.6667, 0.1259], ["N", 0.8333, 1.0, 0.1259], ["N", 0.6667, 0.1667, 0.1259], ["N", 0.8333, 0.5, 0.1259], ["N", 0.0, 0.8333, 0.1259], ["N", 1.0, 0.3333, 0.1259], ["Ga", 0.1667, 0.6667, 0.1682], ["Ga", 0.3333, 1.0, 0.1682], ["Ga", 0.1667, 0.1667, 0.1682], ["Ga", 0.3333, 0.5, 0.1682], ["Ga", 0.5, 0.8333, 0.1682], ["Ga", 0.5, 0.3333, 0.1682], ["Ga", 0.6667, 0.6667, 0.1682], ["Ga", 0.8333, 1.0, 0.1682], ["Ga", 0.6667, 0.1667, 0.1682], ["Ga", 0.8333, 0.5, 0.1682], ["Ga", 0.0, 0.8333, 0.1682], ["Ga", 1.0, 0.3333, 0.1682], ["N", 0.0, 0.5, 0.182], ["N", 0.1667, 0.8333, 0.182], ["N", 0.0, 0.0, 0.182], ["N", 0.1667, 0.3333, 0.182], ["N", 0.3333, 0.6667, 0.182], ["N", 0.3333, 0.1667, 0.182], ["N", 0.5, 0.5, 0.182], ["N", 0.6667, 0.8333, 0.182], ["N", 0.5, 0.0, 0.182], ["N", 0.6667, 0.3333, 0.182], ["N", 0.8333, 0.6667, 0.182], ["N", 0.8333, 0.1667, 0.182], ["Ga", 0.0, 0.5, 0.2242], ["Ga", 0.1667, 0.8333, 0.2242], ["Ga", 0.0, 0.0, 0.2242], ["Ga", 0.1667, 0.3333, 0.2242], ["Ga", 0.3333, 0.6667, 0.2242], ["Ga", 0.3333, 0.1667, 0.2242], ["Ga", 0.5, 0.5, 0.2242], ["Ga", 0.6667, 0.8333, 0.2242], ["Ga", 0.5, 0.0, 0.2242], ["Ga", 0.6667, 0.3333, 0.2242], ["Ga", 0.8333, 0.6667, 0.2242], ["Ga", 0.8333, 0.1667, 0.2242], ["N", 0.1667, 0.6667, 0.2381], ["N", 0.3333, 1.0, 0.2381], ["N", 0.1667, 0.1667, 0.2381], ["N", 0.3333, 0.5, 0.2381], ["N", 0.5, 0.8333, 0.2381], ["N", 0.5, 0.3333, 0.2381], ["N", 0.6667, 0.6667, 0.2381], ["N", 0.8333, 1.0, 0.2381], ["N", 0.6667, 0.1667, 0.2381], ["N", 0.8333, 0.5, 0.2381], ["N", 0.0, 0.8333, 0.2381], ["N", 1.0, 0.3333, 0.2381], ["H", 0.3333, 1.0, 0.2601], ["H", 0.1667, 0.1667, 0.2601], ["H", 0.3333, 0.5, 0.2601], ["H", 0.5, 0.8333, 0.2601], ["H", 0.6667, 0.6667, 0.2601], ["H", 0.6667, 0.1667, 0.2601], ["H", 0.8333, 0.5, 0.2601], ["H", 0.0, 0.8333, 0.2601], ["H", 1.0, 0.3333, 0.2601], ["N", 0.048, 0.3332, 0.8146], ["O", 0.9045, 0.576, 0.6996], ["Ti", 0.0084, 0.6451, 0.6657], ["O", 0.1566, 0.9703, 0.9108], ["Ti", 0.6872, 0.013, 0.9438], ["Ti", 0.7493, 0.689, 0.7834], ["Zn", 0.5494, 0.4756, 0.727], ["O", 0.8484, 0.1756, 0.9592], ["O", 0.1986, 0.5002, 0.7431], ["O", 0.7744, 0.1964, 0.7854], ["Ti", 0.3114, 0.671, 0.7242], ["Ti", 0.2086, 0.3511, 0.7284], ["N", 0.3462, 0.019, 0.6993], ["Ti", 0.0808, 0.6017, 0.8886], ["Zn", 0.8534, 0.282, 0.8278], ["O", 0.8595, 0.8037, 0.9159], ["Ti", 0.141, 0.1002, 0.8245], ["Zn", 0.1584, 0.6486, 0.9482], ["O", 0.9972, 0.024, 0.6438], ["Ti", 0.0283, 0.8525, 0.9368], ["O", 0.7004, 0.2435, 0.8612], ["Zn", 0.5174, 0.8032, 0.6645], ["Zn", 0.3192, 0.8811, 0.6695], ["N", 0.488, 0.1265, 0.7497], ["Zn", 0.6899, 0.689, 0.9412], ["Zn", 0.6232, 0.1661, 0.6574], ["O", 0.5941, 0.5359, 0.7983], ["N", 0.8586, 0.0365, 0.6947], ["O", 0.3217, 0.5831, 0.8001], ["Ti", 0.6184, 0.0389, 0.869], ["Ti", 0.6512, 0.4943, 0.666], ["O", 0.5282, 0.2494, 0.908], ["O", 0.787, 0.7883, 0.8607], ["O", 0.0411, 0.335, 0.6907], ["O", 0.7829, 0.8521, 0.7545], ["O", 0.0378, 0.9937, 0.9605], ["O", 0.5098, 0.3562, 0.8562], ["Zn", 0.637, 0.408, 0.8186], ["Ti", 0.8628, 0.7088, 0.882], ["O", 0.3247, 0.6485, 0.9616], ["O", 0.0217, 0.5118, 0.6454], ["O", 0.1816, 0.3639, 0.643], ["Ti", 0.0175, 0.3228, 0.9357], ["O", 0.8207, 0.1797, 0.646], ["Ti", 0.8595, 0.1983, 0.6847], ["O", 0.0448, 0.2094, 0.9158], ["O", 0.6652, 0.3442, 0.6445], ["O", 0.6879, 0.5127, 0.9164], ["O", 0.4439, 0.0128, 0.8669], ["O", 0.0269, 0.8228, 0.7408], ["O", 0.3543, 0.3672, 0.9113], ["O", 0.9729, 0.4836, 0.9625], ["O", 0.9852, 0.6588, 0.9162], ["O", 0.5268, 0.2055, 0.8065], ["O", 0.0438, 0.2056, 0.7465], ["Zn", 0.4313, 0.1513, 0.8434], ["Zn", 0.1105, 0.1963, 0.6654], ["Ti", 0.9649, 0.6205, 0.8265], ["O", 0.6791, 0.811, 0.8028], ["Zn", 0.9017, 0.0214, 0.7345], ["O", 0.8337, 0.384, 0.9114], ["Zn", 0.2069, 0.8935, 0.7259], ["O", 0.6721, 0.0303, 0.9059], ["Ti", 0.5863, 0.1084, 0.782], ["O", 0.19, 0.0798, 0.7862], ["O", 0.1364, 0.6559, 0.8119], ["O", 0.5663, 0.8441, 0.8596], ["O", 0.8303, 0.4489, 0.8151], ["O", 0.2227, 0.2537, 0.8492], ["Ti", 0.4125, 0.7022, 0.8774], ["O", 0.6857, 0.8328, 0.6463], ["O", 0.147, 0.8084, 0.6465], ["Ti", 0.3614, 0.5255, 0.9385], ["O", 0.2173, 0.2131, 0.6994], ["N", 0.9123, 0.7289, 0.8021], ["O", 0.5258, 0.3425, 0.6924], ["O", 0.5351, 0.5125, 0.6437], ["Ti", 0.525, 0.0414, 0.7194], ["O", 0.8477, 0.6684, 0.9622], ["Zn", 0.974, 0.2616, 0.7781], ["O", 0.4662, 0.6618, 0.9116], ["Zn", 0.2332, 0.9166, 0.8768], ["O", 0.5025, 0.9147, 0.7915], ["N", 0.5051, 0.5231, 0.958], ["O", 0.1293, 0.5033, 0.9164], ["Zn", 0.3697, 0.1998, 0.7636], ["N", 0.3723, 0.3705, 0.749], ["O", 0.4526, 0.838, 0.7002], ["Ti", 0.5043, 0.3448, 0.9361], ["O", 0.2649, 0.7428, 0.8851], ["O", 0.6867, 0.856, 0.9595], ["O", 0.0338, 0.503, 0.8566], ["O", 0.1712, 0.364, 0.9603], ["O", 0.6801, 0.6173, 0.6967], ["O", 0.6831, 0.1731, 0.6978], ["Ti", 0.8281, 0.5005, 0.9399], ["O", 0.1497, 0.8097, 0.9606], ["Ti", 0.611, 0.8545, 0.7665], ["Zn", 0.4168, 0.5106, 0.7795], ["Zn", 0.0501, 0.8853, 0.7807], ["O", 0.5458, 0.0114, 0.9614], ["O", 0.3397, 0.66, 0.6451], ["O", 0.0325, 0.7452, 0.8641], ["Zn", 0.1789, 0.1501, 0.9297], ["O", 0.8424, 0.6303, 0.6459], ["O", 0.7613, 0.07, 0.8417], ["O", 0.3158, 0.5152, 0.6967], ["O", 0.4775, 0.6994, 0.7496], ["Ti", 0.3563, 0.1854, 0.6846], ["O", 0.787, 0.5354, 0.8644], ["O", 0.7384, 0.589, 0.7488], ["Zn", 0.3098, 0.7484, 0.7881], ["O", 0.6406, 0.002, 0.7441], ["N", 0.334, 0.5342, 0.8584], ["O", 0.9537, 0.0017, 0.8253], ["Ti", 0.8554, 0.9083, 0.6691], ["O", 0.2752, 0.7825, 0.7471], ["O", 0.6623, 0.3653, 0.9615], ["O", 0.2246, 0.0187, 0.8425], ["O", 0.3264, 0.1654, 0.6463], ["O", 0.1754, 0.6524, 0.6903], ["O", 0.4952, 0.9788, 0.6451], ["Ti", 0.6886, 0.3662, 0.8854], ["Ti", 0.8627, 0.692, 0.7188], ["Ti", 0.1768, 0.5031, 0.8268], ["O", 0.3508, 0.2099, 0.958], ["Ti", 0.1988, 0.51, 0.6692], ["O", 0.9373, 0.8304, 0.689], ["Ti", 0.3632, 0.3858, 0.8691], ["Ti", 0.7647, 0.9059, 0.8359]]}, "structure_after_r2scan": {"lattice_angstrom": [[9.567, 5.524, 0.0], [-9.567, 5.524, 0.0], [0.0, 0.0, 46.329]], "sites_fractional": [["Ga", 0.9988, 0.4978, 0.6048], ["Ga", 0.1634, 0.8286, 0.6055], ["Ga", 0.9981, 0.9979, 0.605], ["Ga", 0.1668, 0.3342, 0.6045], ["Ga", 0.331, 0.6621, 0.6057], ["Ga", 0.3327, 0.1665, 0.6067], ["Ga", 0.5022, 0.5, 0.6053], ["Ga", 0.6679, 0.8314, 0.6064], ["Ga", 0.4959, 0.9937, 0.6051], ["Ga", 0.6661, 0.3362, 0.6053], ["Ga", 0.8331, 0.6629, 0.6049], ["Ga", 0.8311, 0.1649, 0.6066], ["N", 0.1666, 0.6641, 0.5912], ["N", 0.3301, 0.9978, 0.5925], ["N", 0.1659, 0.1655, 0.5922], ["N", 0.3356, 0.4991, 0.5915], ["N", 0.4995, 0.8286, 0.5922], ["N", 0.4977, 0.3313, 0.5916], ["N", 0.6687, 0.667, 0.5914], ["N", 0.8314, 0.9999, 0.592], ["N", 0.664, 0.1653, 0.5927], ["N", 0.8336, 0.4976, 0.5908], ["N", 0.9989, 0.8317, 0.5917], ["N", 0.9967, 0.3302, 0.5918], ["Ga", 0.1669, 0.6664, 0.5495], ["Ga", 0.3328, 1.0, 0.55], ["Ga", 0.1669, 0.1665, 0.5499], ["Ga", 0.3341, 0.5002, 0.5496], ["Ga", 0.5001, 0.8324, 0.5499], ["Ga", 0.4995, 0.333, 0.5497], ["Ga", 0.6671, 0.667, 0.5496], ["Ga", 0.8327, 0.0001, 0.5499], ["Ga", 0.6666, 0.1667, 0.5501], ["Ga", 0.8334, 0.4997, 0.5492], ["Ga", 0.9998, 0.833, 0.5496], ["Ga", 0.9991, 0.3327, 0.5497], ["N", 0.0, 0.5, 0.5357], ["N", 0.1667, 0.8333, 0.5357], ["N", 0.0, 0.0, 0.5357], ["N", 0.1667, 0.3333, 0.5357], ["N", 0.3333, 0.6667, 0.5357], ["N", 0.3333, 0.1667, 0.5357], ["N", 0.5, 0.5, 0.5357], ["N", 0.6667, 0.8333, 0.5357], ["N", 0.5, 0.0, 0.5357], ["N", 0.6667, 0.3333, 0.5357], ["N", 0.8333, 0.6667, 0.5357], ["N", 0.8333, 0.1667, 0.5357], ["Ga", 0.0, 0.5, 0.4935], ["Ga", 0.1667, 0.8333, 0.4935], ["Ga", 0.0, 0.0, 0.4935], ["Ga", 0.1667, 0.3333, 0.4935], ["Ga", 0.3333, 0.6667, 0.4935], ["Ga", 0.3333, 0.1667, 0.4935], ["Ga", 0.5, 0.5, 0.4935], ["Ga", 0.6667, 0.8333, 0.4935], ["Ga", 0.5, 0.0, 0.4935], ["Ga", 0.6667, 0.3333, 0.4935], ["Ga", 0.8333, 0.6667, 0.4935], ["Ga", 0.8333, 0.1667, 0.4935], ["N", 0.1667, 0.6667, 0.4797], ["N", 0.3333, 1.0, 0.4797], ["N", 0.1667, 0.1667, 0.4797], ["N", 0.3333, 0.5, 0.4797], ["N", 0.5, 0.8333, 0.4797], ["N", 0.5, 0.3333, 0.4797], ["N", 0.6667, 0.6667, 0.4797], ["N", 0.8333, 1.0, 0.4797], ["N", 0.6667, 0.1667, 0.4797], ["N", 0.8333, 0.5, 0.4797], ["N", 0.0, 0.8333, 0.4797], ["N", 1.0, 0.3333, 0.4797], ["Ga", 0.1667, 0.6667, 0.4374], ["Ga", 0.3333, 1.0, 0.4374], ["Ga", 0.1667, 0.1667, 0.4374], ["Ga", 0.3333, 0.5, 0.4374], ["Ga", 0.5, 0.8333, 0.4374], ["Ga", 0.5, 0.3333, 0.4374], ["Ga", 0.6667, 0.6667, 0.4374], ["Ga", 0.8333, 1.0, 0.4374], ["Ga", 0.6667, 0.1667, 0.4374], ["Ga", 0.8333, 0.5, 0.4374], ["Ga", 0.0, 0.8333, 0.4374], ["Ga", 1.0, 0.3333, 0.4374], ["N", 0.0, 0.5, 0.4236], ["N", 0.1667, 0.8333, 0.4236], ["N", 0.0, 0.0, 0.4236], ["N", 0.1667, 0.3333, 0.4236], ["N", 0.3333, 0.6667, 0.4236], ["N", 0.3333, 0.1667, 0.4236], ["N", 0.5, 0.5, 0.4236], ["N", 0.6667, 0.8333, 0.4236], ["N", 0.5, 0.0, 0.4236], ["N", 0.6667, 0.3333, 0.4236], ["N", 0.8333, 0.6667, 0.4236], ["N", 0.8333, 0.1667, 0.4236], ["Ga", 0.0, 0.5, 0.3814], ["Ga", 0.1667, 0.8333, 0.3814], ["Ga", 0.0, 0.0, 0.3814], ["Ga", 0.1667, 0.3333, 0.3814], ["Ga", 0.3333, 0.6667, 0.3814], ["Ga", 0.3333, 0.1667, 0.3814], ["Ga", 0.5, 0.5, 0.3814], ["Ga", 0.6667, 0.8333, 0.3814], ["Ga", 0.5, 0.0, 0.3814], ["Ga", 0.6667, 0.3333, 0.3814], ["Ga", 0.8333, 0.6667, 0.3814], ["Ga", 0.8333, 0.1667, 0.3814], ["N", 0.1667, 0.6667, 0.3676], ["N", 0.3333, 1.0, 0.3676], ["N", 0.1667, 0.1667, 0.3676], ["N", 0.3333, 0.5, 0.3676], ["N", 0.5, 0.8333, 0.3676], ["N", 0.5, 0.3333, 0.3676], ["N", 0.6667, 0.6667, 0.3676], ["N", 0.8333, 1.0, 0.3676], ["N", 0.6667, 0.1667, 0.3676], ["N", 0.8333, 0.5, 0.3676], ["N", 0.0, 0.8333, 0.3676], ["N", 1.0, 0.3333, 0.3676], ["H", 0.3333, 1.0, 0.3455], ["H", 0.1667, 0.1667, 0.3455], ["H", 0.3333, 0.5, 0.3455], ["H", 0.5, 0.8333, 0.3455], ["H", 0.6667, 0.6667, 0.3455], ["H", 0.6667, 0.1667, 0.3455], ["H", 0.8333, 0.5, 0.3455], ["H", 0.0, 0.8333, 0.3455], ["H", 1.0, 0.3333, 0.3455], ["Ga", 0.9964, 0.4987, 0.0023], ["Ga", 0.1655, 0.8336, 0.9998], ["Ga", 0.0033, 0.0009, 0.999], ["Ga", 0.1681, 0.3373, 0.0001], ["Ga", 0.334, 0.666, 0.0008], ["Ga", 0.3346, 0.1709, 0.9985], ["Ga", 0.5011, 0.5029, 0.9986], ["Ga", 0.6678, 0.8357, 0.9999], ["Ga", 0.5021, 0.0019, 0.9999], ["Ga", 0.6653, 0.3367, 0.0007], ["Ga", 0.8362, 0.6689, 0.0022], ["Ga", 0.8356, 0.1709, 0.0001], ["N", 0.1667, 0.6669, 0.014], ["N", 0.3346, 0.003, 0.0123], ["N", 0.168, 0.1695, 0.0129], ["N", 0.3351, 0.5004, 0.0143], ["N", 0.5004, 0.8341, 0.0138], ["N", 0.499, 0.3359, 0.0138], ["N", 0.6672, 0.6693, 0.0136], ["N", 0.8363, 0.0031, 0.013], ["N", 0.6687, 0.1708, 0.0136], ["N", 0.8314, 0.5002, 0.0154], ["N", 0.0021, 0.8365, 0.0147], ["N", 0.0009, 0.3337, 0.0144], ["Ga", 0.1669, 0.6671, 0.0561], ["Ga", 0.3335, 0.0008, 0.0553], ["Ga", 0.167, 0.167, 0.0554], ["Ga", 0.3339, 0.4998, 0.056], ["Ga", 0.5001, 0.8334, 0.0559], ["Ga", 0.4995, 0.3338, 0.0557], ["Ga", 0.6661, 0.6667, 0.0558], ["Ga", 0.8342, 0.0004, 0.0555], ["Ga", 0.6672, 0.1676, 0.0558], ["Ga", 0.8327, 0.4998, 0.0568], ["Ga", 0.0006, 0.8341, 0.0562], ["Ga", 0.0002, 0.333, 0.0563], ["N", 0.0, 0.5, 0.0699], ["N", 0.1667, 0.8333, 0.0699], ["N", 0.0, 0.0, 0.0699], ["N", 0.1667, 0.3333, 0.0699], ["N", 0.3333, 0.6667, 0.0699], ["N", 0.3333, 0.1667, 0.0699], ["N", 0.5, 0.5, 0.0699], ["N", 0.6667, 0.8333, 0.0699], ["N", 0.5, 0.0, 0.0699], ["N", 0.6667, 0.3333, 0.0699], ["N", 0.8333, 0.6667, 0.0699], ["N", 0.8333, 0.1667, 0.0699], ["Ga", 0.0, 0.5, 0.1121], ["Ga", 0.1667, 0.8333, 0.1121], ["Ga", 0.0, 0.0, 0.1121], ["Ga", 0.1667, 0.3333, 0.1121], ["Ga", 0.3333, 0.6667, 0.1121], ["Ga", 0.3333, 0.1667, 0.1121], ["Ga", 0.5, 0.5, 0.1121], ["Ga", 0.6667, 0.8333, 0.1121], ["Ga", 0.5, 0.0, 0.1121], ["Ga", 0.6667, 0.3333, 0.1121], ["Ga", 0.8333, 0.6667, 0.1121], ["Ga", 0.8333, 0.1667, 0.1121], ["N", 0.1667, 0.6667, 0.1259], ["N", 0.3333, 1.0, 0.1259], ["N", 0.1667, 0.1667, 0.1259], ["N", 0.3333, 0.5, 0.1259], ["N", 0.5, 0.8333, 0.1259], ["N", 0.5, 0.3333, 0.1259], ["N", 0.6667, 0.6667, 0.1259], ["N", 0.8333, 1.0, 0.1259], ["N", 0.6667, 0.1667, 0.1259], ["N", 0.8333, 0.5, 0.1259], ["N", 0.0, 0.8333, 0.1259], ["N", 1.0, 0.3333, 0.1259], ["Ga", 0.1667, 0.6667, 0.1682], ["Ga", 0.3333, 1.0, 0.1682], ["Ga", 0.1667, 0.1667, 0.1682], ["Ga", 0.3333, 0.5, 0.1682], ["Ga", 0.5, 0.8333, 0.1682], ["Ga", 0.5, 0.3333, 0.1682], ["Ga", 0.6667, 0.6667, 0.1682], ["Ga", 0.8333, 1.0, 0.1682], ["Ga", 0.6667, 0.1667, 0.1682], ["Ga", 0.8333, 0.5, 0.1682], ["Ga", 0.0, 0.8333, 0.1682], ["Ga", 1.0, 0.3333, 0.1682], ["N", 0.0, 0.5, 0.182], ["N", 0.1667, 0.8333, 0.182], ["N", 0.0, 0.0, 0.182], ["N", 0.1667, 0.3333, 0.182], ["N", 0.3333, 0.6667, 0.182], ["N", 0.3333, 0.1667, 0.182], ["N", 0.5, 0.5, 0.182], ["N", 0.6667, 0.8333, 0.182], ["N", 0.5, 0.0, 0.182], ["N", 0.6667, 0.3333, 0.182], ["N", 0.8333, 0.6667, 0.182], ["N", 0.8333, 0.1667, 0.182], ["Ga", 0.0, 0.5, 0.2242], ["Ga", 0.1667, 0.8333, 0.2242], ["Ga", 0.0, 0.0, 0.2242], ["Ga", 0.1667, 0.3333, 0.2242], ["Ga", 0.3333, 0.6667, 0.2242], ["Ga", 0.3333, 0.1667, 0.2242], ["Ga", 0.5, 0.5, 0.2242], ["Ga", 0.6667, 0.8333, 0.2242], ["Ga", 0.5, 0.0, 0.2242], ["Ga", 0.6667, 0.3333, 0.2242], ["Ga", 0.8333, 0.6667, 0.2242], ["Ga", 0.8333, 0.1667, 0.2242], ["N", 0.1667, 0.6667, 0.2381], ["N", 0.3333, 1.0, 0.2381], ["N", 0.1667, 0.1667, 0.2381], ["N", 0.3333, 0.5, 0.2381], ["N", 0.5, 0.8333, 0.2381], ["N", 0.5, 0.3333, 0.2381], ["N", 0.6667, 0.6667, 0.2381], ["N", 0.8333, 1.0, 0.2381], ["N", 0.6667, 0.1667, 0.2381], ["N", 0.8333, 0.5, 0.2381], ["N", 0.0, 0.8333, 0.2381], ["N", 1.0, 0.3333, 0.2381], ["H", 0.3333, 1.0, 0.2601], ["H", 0.1667, 0.1667, 0.2601], ["H", 0.3333, 0.5, 0.2601], ["H", 0.5, 0.8333, 0.2601], ["H", 0.6667, 0.6667, 0.2601], ["H", 0.6667, 0.1667, 0.2601], ["H", 0.8333, 0.5, 0.2601], ["H", 0.0, 0.8333, 0.2601], ["H", 1.0, 0.3333, 0.2601], ["N", 0.0135, 0.3114, 0.8139], ["O", 0.8514, 0.5424, 0.6956], ["Ti", 0.0039, 0.65, 0.6672], ["O", 0.1482, 0.9659, 0.9102], ["Ti", 0.6796, 0.008, 0.9435], ["Ti", 0.7121, 0.6691, 0.7821], ["Zn", 0.5189, 0.4269, 0.734], ["O", 0.8406, 0.1716, 0.959], ["O", 0.1638, 0.4821, 0.7424], ["O", 0.7383, 0.1679, 0.786], ["Ti", 0.2775, 0.6556, 0.7244], ["Ti", 0.1759, 0.3327, 0.7284], ["N", 0.3275, 0.0204, 0.6989], ["Ti", 0.0477, 0.5705, 0.8892], ["Zn", 0.8181, 0.255, 0.827], ["O", 0.8521, 0.7968, 0.9157], ["Ti", 0.0983, 0.07, 0.8279], ["Zn", 0.1565, 0.6489, 0.9465], ["O", 0.9826, 0.9956, 0.6447], ["Ti", 0.023, 0.8494, 0.9362], ["O", 0.6796, 0.2214, 0.8613], ["Zn", 0.5073, 0.7958, 0.6658], ["Zn", 0.3161, 0.8929, 0.6684], ["N", 0.4663, 0.1232, 0.749], ["Zn", 0.6832, 0.6853, 0.9413], ["Zn", 0.6254, 0.1678, 0.6577], ["O", 0.5582, 0.511, 0.7952], ["N", 0.8456, 0.9975, 0.6945], ["O", 0.2835, 0.5679, 0.7995], ["Ti", 0.588, 0.0147, 0.8692], ["Ti", 0.6597, 0.4996, 0.6671], ["O", 0.5298, 0.2526, 0.9078], ["O", 0.7283, 0.7432, 0.8631], ["O", 0.0155, 0.3044, 0.6908], ["O", 0.7448, 0.8353, 0.7567], ["O", 0.0329, 0.9916, 0.9599], ["O", 0.4505, 0.3282, 0.8519], ["Zn", 0.5986, 0.3883, 0.8194], ["Ti", 0.8199, 0.6783, 0.8832], ["O", 0.3186, 0.6418, 0.9613], ["O", 0.0111, 0.5108, 0.645], ["O", 0.1617, 0.349, 0.6437], ["Ti", 0.0075, 0.3164, 0.9352], ["O", 0.8105, 0.1628, 0.6469], ["Ti", 0.8393, 0.1614, 0.686], ["O", 0.0291, 0.2007, 0.9152], ["O", 0.6661, 0.3474, 0.6454], ["O", 0.7002, 0.5193, 0.9147], ["O", 0.4172, 0.9976, 0.8676], ["O", 0.9943, 0.8197, 0.7415], ["O", 0.3343, 0.3468, 0.9128], ["O", 0.9693, 0.48, 0.9627], ["O", 0.9866, 0.6558, 0.9187], ["O", 0.4854, 0.1826, 0.8058], ["O", 0.0112, 0.1838, 0.7454], ["Zn", 0.395, 0.1274, 0.8432], ["Zn", 0.0859, 0.1728, 0.6651], ["Ti", 0.9202, 0.5912, 0.8266], ["O", 0.6352, 0.7813, 0.804], ["Zn", 0.8838, 0.9892, 0.7354], ["O", 0.8485, 0.3872, 0.9105], ["Zn", 0.1704, 0.89, 0.7226], ["O", 0.654, 0.0142, 0.9057], ["Ti", 0.5515, 0.0882, 0.7819], ["O", 0.1506, 0.0596, 0.7891], ["O", 0.0936, 0.6329, 0.8115], ["O", 0.5284, 0.819, 0.8597], ["O", 0.7908, 0.4219, 0.8137], ["O", 0.165, 0.2121, 0.8554], ["Ti", 0.3726, 0.6725, 0.8764], ["O", 0.6752, 0.8262, 0.6466], ["O", 0.1477, 0.8022, 0.6452], ["Ti", 0.3482, 0.5126, 0.9386], ["O", 0.2063, 0.2114, 0.698], ["N", 0.87, 0.7018, 0.8016], ["O", 0.5251, 0.3597, 0.6945], ["O", 0.5404, 0.5109, 0.6442], ["Ti", 0.5006, 0.0308, 0.7196], ["O", 0.8429, 0.6641, 0.9626], ["Zn", 0.9401, 0.2353, 0.7776], ["O", 0.4376, 0.6372, 0.9097], ["Zn", 0.2008, 0.8877, 0.8762], ["O", 0.46, 0.8937, 0.7914], ["N", 0.5017, 0.5158, 0.957], ["O", 0.1262, 0.4948, 0.9161], ["Zn", 0.3347, 0.1751, 0.768], ["N", 0.3317, 0.3433, 0.7507], ["O", 0.4194, 0.8253, 0.6987], ["Ti", 0.4938, 0.3362, 0.9369], ["O", 0.2296, 0.7195, 0.8831], ["O", 0.68, 0.8515, 0.9594], ["O", 0.9969, 0.4787, 0.8564], ["O", 0.1652, 0.356, 0.9599], ["O", 0.7111, 0.6749, 0.6909], ["O", 0.6667, 0.1505, 0.698], ["Ti", 0.8301, 0.5065, 0.9412], ["O", 0.1458, 0.8082, 0.9606], ["Ti", 0.5715, 0.8341, 0.7678], ["Zn", 0.3742, 0.4888, 0.7797], ["Zn", 0.015, 0.8641, 0.7826], ["O", 0.5397, 0.0085, 0.9612], ["O", 0.324, 0.6476, 0.6458], ["O", 0.9871, 0.7139, 0.8648], ["Zn", 0.1686, 0.145, 0.928], ["O", 0.8378, 0.6406, 0.6444], ["O", 0.7242, 0.0386, 0.8412], ["O", 0.2859, 0.5049, 0.6968], ["O", 0.4392, 0.6825, 0.7496], ["Ti", 0.352, 0.1941, 0.6849], ["O", 0.748, 0.5026, 0.862], ["O", 0.7042, 0.5736, 0.745], ["Zn", 0.264, 0.7281, 0.7867], ["O", 0.6014, 0.9808, 0.7449], ["N", 0.2907, 0.5043, 0.8575], ["O", 0.9126, 0.9617, 0.829], ["Ti", 0.8399, 0.8594, 0.6707], ["O", 0.236, 0.7689, 0.7455], ["O", 0.6608, 0.366, 0.9609], ["O", 0.1896, 0.9893, 0.8429], ["O", 0.33, 0.1718, 0.6465], ["O", 0.1366, 0.6324, 0.6914], ["O", 0.4922, 0.9801, 0.6451], ["Ti", 0.6939, 0.3526, 0.8865], ["Ti", 0.8436, 0.6749, 0.7173], ["Ti", 0.1375, 0.4824, 0.8259], ["O", 0.3507, 0.2013, 0.9585], ["Ti", 0.1766, 0.4983, 0.6679], ["O", 0.9733, 0.8102, 0.6878], ["Ti", 0.3176, 0.3554, 0.8697], ["Ti", 0.7193, 0.8697, 0.8375]]}, "definitions": "The barrier for holes is the channel's valence edge less the insulator's, and that for electrons is the insulator's conduction edge less the channel's. By our own rule, the glass's valence edge passes over one filled level for every 20 anions, which in oxides usually puts it 0.2 to 0.7 eV under the highest, and with nitrogen can put it further. Its conduction edge passes over up to as many empty levels that are spread over fewer than ten atoms.", "run_times": ["r²SCAN and HSE06 on the channel's crystal (4 atoms): 11 s on 16 vCPUs (Intel Xeon).", "melt, quench and vibrations of the glass with PET-MAD, 6 runs (114 atoms): 2,360 to 2,569 s each on 4 vCPUs (AMD EPYC).", "r²SCAN relaxation of the glass in the DFT code, 6 runs (114 atoms): 377 to 679 s each on 16 vCPUs (Intel Xeon).", "levels of the glass in the DFT code, once with HSE06 and twice with dielectric-dependent PBE0, 6 runs (114 atoms): 500 to 1,072 s each on 16 vCPUs (Intel Xeon).", "melt and quench of the insulator on the channel with PET-MAD, 10 runs (298 atoms): 1,181 to 2,015 s each on 16 vCPUs (AMD EPYC).", "r²SCAN relaxation of the stack in the DFT code, 10 runs (388 atoms): 506 to 1,009 s each on 16 vCPUs (Intel Xeon)."]}